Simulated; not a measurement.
{"formula": "Li2Mg2Si4O11", "space_group": "P-1", "property": "refractive index and optical absorption", "method": {"name": "r²SCAN by independent particles, moved to HSE06's gap, without excitons, local fields, phonons or spin–orbit coupling", "program": "dft", "known_error": "In our tests on 54 crystals with direct gaps over 1.2 eV, it missed the refractive index measured below the gap by 3% on average, while Abbe numbers were about a quarter too high, and absorption near the edge was often only half the measured."}, "notes": ["The onsets share the error of HSE06's gap. In our tests on 19 crystals other than halides to which it gave over 6 eV, HSE06 missed the measured gap, mostly an edge of absorption, by 0.65 eV on average, and was usually too narrow.", "The remaining notes are on the crystal's structure and ground state.", "The gap in r²SCAN is typically 20 to 30% too narrow, by our tests."], "structure": {"cell": {"a": 6.881, "b": 7.4, "c": 8.646, "alpha": 99.35, "beta": 101.11, "gamma": 104.73}, "sites": [["Li", "2i", 0.1077, 0.2912, 0.1949], ["Li", "2i", 0.3626, 0.749, 0.8452], ["Mg", "2i", 0.1304, 0.8814, 0.6011], ["Mg", "2i", 0.382, 0.1194, 0.3906], ["Si", "2i", 0.0202, 0.7243, 0.2251], ["Si", "2i", 0.2608, 0.1071, 0.9691], ["Si", "2i", 0.2676, 0.4754, 0.5934], ["Si", "2i", 0.4586, 0.7245, 0.2327], ["O", "2i", 0.0838, 0.9108, 0.3697], ["O", "2i", 0.1006, 0.2381, 0.9425], ["O", "2i", 0.1196, 0.4606, 0.7248], ["O", "2i", 0.1747, 0.3051, 0.4345], ["O", "2i", 0.1779, 0.9046, 0.8417], ["O", "2i", 0.2086, 0.6511, 0.181], ["O", "2i", 0.3188, 0.1149, 0.1569], ["O", "2i", 0.3164, 0.6954, 0.581], ["O", "2i", 0.4364, 0.0845, 0.627], ["O", "2i", 0.4757, 0.2408, 0.9342], ["O", "2i", 0.4806, 0.4537, 0.7043]], "relaxed_in": "r²SCAN", "starting_structure": "a calculated one from the Materials Project"}, "values": {"refractive_index_at_long_wavelengths": 1.59, "electronic_permittivity": 2.53, "refractive_index_at_589_nm": 1.6, "refractive_index_at_589_nm_by_polarisation": {"at 29° from a": 1.6, "at 44° from b": 1.6, "at 48° from b": 1.61}, "birefringence_at_long_wavelengths": 0.013, "birefringence_at_589_nm": 0.013, "abbe_number": 80, "onset_of_direct_absorption_at_1_per_μm_eV": 7.38, "onset_above_band_gap_eV": 0.42, "onset_of_direct_absorption_at_10_per_μm_eV": 8.38, "direct_absorption_at_589_nm_per_μm": 0, "efficiency_of_an_ideal_solar_cell_0.5_μm_thick_by_direct_absorption_percent": 0.0}, "ground_state": {"method": "r²SCAN", "program": "dft", "energy_above_hull_meV_per_atom": 13, "magnetic_order": "none"}, "notes_on_the_results": {"notes": ["Every transition is moved up by 1.09 eV, which makes the least direct gap 7.00 eV, as in HSE06. The band gap in HSE06 is 6.96 eV, and without phonons nothing is absorbed between the two.", "The transition across r²SCAN's least direct gap, at Γ, is forbidden or nearly so: its Kane energy 2|p|²/m is under 0.01 eV. The first transition at that point whose mean Kane energy is 1 eV or more lies 0.50 eV higher.", "Direct absorption that is under 1 per μm, but can still matter in a thick piece, begins at the least direct gap of 7.00 eV.", "Some polarisation reaches 1 per μm at 7.14 eV, and at 7.50 eV all of them do, a spread of 0.36 eV. The first polarisation lies at 37° from b and the last at 17° from a, 88° apart.", "Up to 14 eV, the mean ε₂, smoothed, has a peak of 2.9 at 12.3 eV."]}, "run_times": {"this_property": ["HSE06 single point with band energies (38 atoms, 18 k-points, bands at 7 k-points): 52 s on 16 vCPUs (AMD EPYC).", "r²SCAN single point with independent-particle optics, 2 runs (38 atoms, 48 k-points): 18 s (1 k-point for the optics, 69 empty bands) and 8.2 min (102 empty bands) on 16 vCPUs (AMD EPYC).", "Together these used 2.5 vCPU-hours."]}}